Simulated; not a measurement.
{"formula": "C", "space_group": "Fd-3m", "property": "the gap in a hybrid whose exact exchange follows the crystal's screening at every distance", "method": {"name": "a range-separated dielectric-dependent hybrid, starting from the crystal as relaxed in r²SCAN", "program": "dft", "run_in": "DD-RSH-CAM", "in_general": "DD-RSH-CAM (Chen et al., 2018, Phys. Rev. Materials 2, 073803) has full exact exchange at short range, and at long range a share 1/ε∞, by r²SCAN. Elements beyond Ni bring spin–orbit coupling, except beside some lanthanides. Zero-point motion is omitted. On 37 semiconductors without O or Cu, at measured cells, its mean error was 0.16 eV, and plain HSE06's 0.22. Many oxides' gaps are 0.5 to 1 eV too wide. The DFT code gives the permittivity, the screening and the levels. Our own scripts fit the range, and find the band edges, taking levels between the k-mesh's points from a like hybrid of shorter range."}, "notes": ["The DFT code calculated the crystal as relaxed in r²SCAN, with no atom moved, and made its orbitals self-consistent in the dielectric-dependent hybrid DD-RSH-CAM. Here its share of exact exchange falls from 100% at short range to 17.3% at long range, and the rest is PBE's. The share is half way down when two electrons are 0.28 Å apart.", "The share at long range is the inverse of the electronic permittivity, which by perturbation theory in r²SCAN is 5.78."], "structure": {"origin_choice": 2, "cell": {"a": 3.56}, "sites": [["C", "8a", 0.125, 0.125, 0.125]], "relaxed_in": "r²SCAN", "starting_structure": "a measured one from the Crystallography Open Database"}, "values": {"band_gap_by_DD-RSH-CAM_in_eV": 5.57, "excess_of_the_least_direct_gap_over_the_band_gap_by_DD-RSH-CAM_in_eV": 1.87, "electronic_permittivity_by_r²SCAN": 5.78, "inverse_range_of_the_screening_in_Å⁻¹": 1.68}, "notes_on_the_results": {"notes": ["The inverse range, μ = 1.68 Å⁻¹, is fitted to the screening, as calculated at 58 wavevectors in the random-phase approximation on r²SCAN's bands.", "Band gap in DD-RSH-CAM, without spin–orbit coupling: 5.57 eV, indirect, from Γ to a point near k = (0.72, 0, 0). The least direct gap is 7.44 eV, at Γ. Here k is in the reciprocal axes of the conventional cell."]}, "run_times": {"this_calculation": ["r²SCAN DFPT permittivity and Born charges with their ground state (2 atoms, 9×9×9 k-mesh, 10×10×10 k-mesh for the field's response in a reduced basis): 5 s on 4 vCPUs (Intel Xeon).", "RPA@r²SCAN dielectric matrix at one q-point with its ground state (2 atoms, 3×3×3 k-mesh, 101 empty bands, 150 eV screening cutoff): 1 s on 4 vCPUs (Intel Xeon).", "DD-RSH-CAM single point (2 atoms, 432 k-points): 1 s on 16 vCPUs (Intel Xeon).", "DD-RSH-CAM's screened stand-in single point with band energies (2 atoms, 432 k-points, bands at 2 k-points): 2 s on 16 vCPUs (Intel Xeon).", "Together these used 72 vCPU-seconds."]}}